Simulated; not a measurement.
{"formula": "CuWO4", "space_group": "P-1", "property": "infrared spectrum", "method": {"name": "PBEsol+U (U = 7 eV on Cu and 6.2 eV on W), from the harmonic vibrations at Γ and the Born charges", "program": "dft", "known_error": "In our tests of r²SCAN on 200 measured infrared and Raman lines of 41 crystals, half of the frequencies were within 1.6% and nine in ten within 7%, soft ones worst, but no intensity was compared with a measurement; none of those tests was in PBEsol+U."}, "notes": ["By symmetry, the optical modes are 18Ag, seen in Raman spectra alone; and 15Au, seen in infrared spectra alone.", "The lines are at their harmonic, transverse frequencies. Stability away from Γ wasn't calculated. Only some are described one by one, mostly the strongest. Intensities are areas, averaged over directions and for a mole of the formula as it's written. A relative one has the largest as 100, and is null where symmetry forbids the line. Only the main shares of the kinetic energy are given. A line with no motion named may still stretch bonds.", "The values leave out spin–orbit coupling.", "The remaining notes are on the crystal's structure and ground state.", "r²SCAN can choose the wrong magnetic order, or give one to a crystal that really has none."], "caution": "Some of these results are doubtful; see the notes after them.", "values": {"infrared_active_lines": 15, "strongest_line_cm-1": 734, "its_intensity_km_per_mol": 1285, "total_intensity_km_per_mol": 6356, "highest_polar_longitudinal_frequency_cm-1": 924, "lines": [{"frequency_cm-1": 89, "symmetry": "Ag", "relative_intensity": null, "raman_active": true, "kinetic_energy": "Cu 50%, W 45%"}, {"frequency_cm-1": 258, "symmetry": "Au", "relative_intensity": 21, "raman_active": false, "kinetic_energy": "O 66%, Cu 30%"}, {"frequency_cm-1": 348, "symmetry": "Au", "relative_intensity": 35, "raman_active": false, "kinetic_energy": "O 85%"}, {"frequency_cm-1": 460, "symmetry": "Au", "relative_intensity": 34, "raman_active": false, "kinetic_energy": "O 90%"}, {"frequency_cm-1": 527, "symmetry": "Au", "relative_intensity": 37, "raman_active": false, "kinetic_energy": "O 96%", "motion": "stretches W–O"}, {"frequency_cm-1": 529, "symmetry": "Au", "relative_intensity": 79, "raman_active": false, "kinetic_energy": "O 93%", "motion": "stretches W–O"}, {"frequency_cm-1": 655, "symmetry": "Au", "relative_intensity": 87, "raman_active": false, "kinetic_energy": "O 93%", "motion": "stretches W–O"}, {"frequency_cm-1": 734, "symmetry": "Au", "relative_intensity": 100, "raman_active": false, "kinetic_energy": "O 94%", "motion": "stretches W–O"}, {"frequency_cm-1": 871, "symmetry": "Au", "relative_intensity": 25, "raman_active": false, "kinetic_energy": "O 98%", "motion": "stretches W–O"}, {"frequency_cm-1": 890, "symmetry": "Ag", "relative_intensity": null, "raman_active": true, "kinetic_energy": "O 96%", "motion": "stretches W–O"}], "all_absorbing_lines_cm-1": [107, 165, 220, 258, 267, 291, 331, 348, 409, 460, 527, 529, 655, 734, 871], "their_relative_intensities": [9, 6, 17, 21, 19, 8, 14, 35, 3, 34, 37, 79, 87, 100, 25]}, "structure": {"cell": {"a": 4.721, "b": 4.873, "c": 5.872, "alpha": 87.89, "beta": 82.12, "gamma": 87.03}, "sites": [["Cu", "2i", 0.0066, 0.2471, 0.3448], ["W", "2i", 0.4779, 0.2551, 0.8278], ["O", "2i", 0.2348, 0.9038, 0.3806], ["O", "2i", 0.249, 0.4298, 0.6492], ["O", "2i", 0.2836, 0.9482, 0.9104], ["O", "2i", 0.2852, 0.4295, 0.1202]], "relaxed_in": "r²SCAN", "starting_structure": "a measured one from the Crystallography Open Database"}, "ground_state": {"method": "r²SCAN", "program": "dft", "energy_above_hull_meV_per_atom": 4, "magnetic_order": "antiferromagnetic"}, "notes_on_the_results": {"notes": ["Perturbation theory here doesn't take r²SCAN with spin, so the crystal was relaxed again in PBEsol+U, with a U of 7 eV on Cu and 6.2 eV on W. These results are for that crystal, and the structure that is given is the one from which it began. The new cell is the same size, and its gap on the k-mesh is 1.88 eV.", "The second strongest line, at 655 cm⁻¹, is 87% as strong as the strongest, so a small error could make them change places.", "The Born charges, as means over directions and each element's atoms, are 2.62 for Cu, 6.58 for W and −2.30 for O.", "The remaining notes are on the crystal's structure and ground state.", "Without a U, the gap in r²SCAN of a compound with moments on an open d shell can be several times too narrow."]}, "run_times": {"this_property": ["PBEsol+U single point, 4 runs (24 atoms, spin-polarised): from 13 s (24 k-points, light settings) to 38 s (36 k-points) on 4 vCPUs (AMD EPYC), summing to 97 s.", "PBEsol+U single point (24 atoms, 150 k-points, spin-polarised): 19 s on 16 vCPUs (AMD EPYC).", "PBEsol+U search for the lowest filling of the orbitals, 2 runs (24 atoms, 12 k-points, spin-polarised, light settings): 12 to 32 s each on 4 vCPUs (AMD EPYC).", "PBEsol+U relaxation (24 atoms, 36 k-points, spin-polarised, 10 steps): 44 s on 16 vCPUs (AMD EPYC).", "PBEsol+U single point with band energies, 3 runs (24 atoms, 150 k-points, spin-polarised): from 22 s (bands at 53 k-points) to 41 s (bands at 156 k-points) on 16 vCPUs (AMD EPYC), summing to 87 s.", "PBEsol+U DFPT Γ-point phonons, permittivity and Born charges with their ground state (24 atoms, 60 k-points, 144-point k-mesh for the field's response in a reduced basis, spin-polarised): 31 min on 16 vCPUs (AMD EPYC).", "Together these used 9.0 vCPU-hours."]}}